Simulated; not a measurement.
{"property": "core-level binding energies and their shifts (XPS)", "surface": "bare Si(100), with buckled dimers (p(2×2))", "species": "TiI4 (titanium tetraiodide), adsorbed whole. Its Ti is bonded to 1 Si of the surface; 3 of its I are each bonded to 1 Si of the surface.", "structure_from": "r²SCAN+rVV10 in our DFT code relaxed it, after a search with a learned potential. It's the lowest structure found in which the adsorbate stays whole, but the search also met a lower product of a reaction. In that functional it lies at -2.84 eV from the clean slab and the free adsorbate.", "series": ["Core levels after adsorption of compounds of Ti on bare Si(100), with buckled dimers (p(2×2)), changing the ligands", "Core levels after adsorption of the compounds MI4 on bare Si(100), with buckled dimers (p(2×2)), changing the central atom M", "Core levels after adsorption of TiI4 on Si(100), changing how the surface is ended"], "slab": "The slab was cut from the bulk crystal, with 7 atomic layers and an H-capped back. The lowest 2 layers and their H are held. Here its cell has 56 Si, 16 H, Ti and 4 I in all, on 1.18 nm², which makes 0.85 of the added species per nm². The p(2×2) buckling stands in for the real face's closely related c(4×2).", "definition": "A binding energy is the energy that takes one electron out of that atom's core shell, with the other electrons relaxed and the nuclei held, as in the main line of an X-ray photoelectron spectrum (XPS). It counts from the clean face's vacuum level, with the substrate's own lines held where they are on the clean face, as spectra are aligned in practice. A measured spectrum counts from the sample's Fermi level, and so lies several eV lower, so it's the distances between the lines here, the substrate's included, that compare with one. A shift is this line less the other, so that a positive one is a higher binding energy. Its initial-state part is the change in the depth of the shell's Kohn–Sham level without a hole, and its final-state part is the rest, which is negative where the hole is better screened. Satellites, multiplets and vibrations are left out.", "method": "Plane-wave PAW DFT in VASP 6.6.1, in r²SCAN, HSE06 and PBEsol, all on that one structure, with a cutoff of 450 eV, real-space projectors, Gaussian smearing of 0.05 eV, a shifted 2×2 mesh, and the Coulomb kernel cut off across the vacuum. The PAW files are Si_GW, H, Ti_sv and I. Each energy is the difference of two self-consistent total energies, with and without the hole (ΔSCF). The hole is spherical and has no spin, and the rest of the core is frozen. The runs are spin-polarised, with the total moment held at 0 μB. The electron leaves the slab. Our own classical correction turns the thin slab, with a hole in every cell, into a thick solid with one hole. It treats the hole as a charge in a layered dielectric (after Komsa and Pasquarello, Phys. Rev. Lett. 110, 095505, 2013), whose permittivity is the slab's own answer to a field in r²SCAN. With a hole the bands' fillings are held, with few or no empty bands, so VASP's warnings of too few bands and of their order are expected. The energy is minimised until a step gains under 3 meV, or for at most 21 steps (twice, if those still gain over 30), in PBEsol from the ground state's orbitals, and then in each other functional from the last one's. That aims at the state which grows out of the ground state, though where the hole pulls an empty level down, electrons can drift into it. HSE06 took one point of that mesh, plus r²SCAN's change from there to the whole mesh. Charges are Bader's, from critic2, and count the hole's own. They're only a rough guide to a shift, since a hole makes its atom's basin swell, and the border between two atoms of one element moves easily. So a species' gain of Bader electrons overstates what the hole draws from the slab, most of all where its atom is bonded to the surface. A bond here is a distance within about 0.4 Å of the sum of two covalent radii.", "scale": "The calculation gives only differences, so each functional is made to match one measured line of each element, which no shift depends on: Ti 2p3/2 at 453.8 eV from the Fermi level in titanium (as given by the X-Ray Data Booklet), with HSE06 made to match r²SCAN on TiCl4 gas instead; I 3d5/2 at 627.56 eV in HI gas (as given by Beach, 1985); Si 2p3/2 at 107.1 eV in SiH4 gas (our estimate from the 107.3 eV that Ozaki et al., 2016 give for Si 2p, which we take for the doublet's centre). ", "known_errors": "Our lab check was on bare and ended faces of Si, Ge, diamond and SiC, small organic molecules on Si and Ge, and bare III–V faces. r²SCAN missed 31 measured shifts between two lines of one element in one sample by 0.12 eV on average, or 25% of their mean size (HSE06 by 0.12 eV and PBEsol by 0.14 eV), and by 0.6 at most, and had the right sign in 24 of the 25 of 0.2 eV or more. It missed 6 distances between lines of unlike elements by 0.17 eV on average, or 0.06% (HSE06 by 0.16 eV and PBEsol by 0.24 eV), and by 0.3 at most. In a change of those from one species or surface to another it missed by 0.23 eV, or 25% of the changes' mean size. That met our own marks. It had no case like this one, with such a species on this sort of substrate, so these values' errors may be larger. A transition metal's own line in a compound is less sure: r²SCAN missed 6 measured shifts of Ti, Cr, Fe and Co between gases by 0.45 eV on average, or 18% (HSE06 by 0.30 eV). The scale of Ti is set in a metallic crystal, and carries over to other materials less well. On such scales r²SCAN's binding energies of gases were off from measurements by -0.1 to +0.1 eV for Sn, -1.2 to -0.3 eV for Ti, -1.1 to -0.3 eV for Cr, +0.3 to +0.4 eV for Fe and +0.2 to +0.9 eV for Co (at most 0.3%), and no other element was tested. A distance between such a line and another element's has that error too, and shifts between like compounds should be surer. On the molecules by which we chose the PAW files, r²SCAN's shifts differed on average from those of all-electron PySCF, whose whole core relaxes, by 0.09 eV for Ti (3%; 3 molecules; 0.10 eV in the final-state part alone), 0.05 eV for I (1%; 3 molecules; 0.32 eV in the final-state part alone) and 0.18 eV for Si (7%; 6 molecules; 0.11 eV in the final-state part alone). In tests on a few insulators and semiconductors, a line moved by 0.03 eV on average and 0.16 at most with the holes twice as far apart, at the same coverage (21 holes, in PBEsol); by 0.03 eV on average and 0.10 at most with a thicker slab (9 holes, in PBEsol); by 0.01 eV on average and 0.08 at most with a finer k-mesh (15 holes, in PBEsol); by 0.03 eV on average and 0.13 at most with a cutoff of 600 eV and exact projectors (9 holes, in r²SCAN). No shift of a surface species from a free molecule was checked against measurements, and such a one also has the error of the face's vacuum level. The lines are for this coverage, and include the field of the species in the other cells. In three PBEsol tests outside metals, a quarter of the coverage moved a line by 0.14 to 0.37 eV, or 14 to 27% of the species' change to the vacuum level. A line also depends on its structure: bonds 0.02 Å shorter moved one molecule's Hf 4f by 0.22 eV.", "substrate": {"about": "Its own lines are of a hole on one atom near the clean slab's middle, which is only 4 Å under its outermost atoms, moved by their initial-state shifts to the mean of that element's atoms there.", "binding_energy_eV": {"Si 2p3/2": {"r²SCAN": 104.24, "HSE06": 104.29, "PBEsol": 104.34}}, "standard_deviation_of_those_atoms'_levels_in_r²SCAN_eV": {"Si": 0.17}, "electronic_permittivity_in_the_slab's_middle_in_r²SCAN": 12.9, "change_of_the_vacuum_level_from_the_clean_face's_in_r²SCAN_eV": 0.04}, "lines": [{"line": "Ti 2p3/2", "atom": "Ti1", "which_is": "Ti in TiI4, bonded to 4 I, and to Si of the surface", "atoms_like_it_with_itself": 1, "bond_lengths_ang": {"I": [2.63, 2.78, 2.9, 2.95], "surface Si": [2.54]}, "height_over_the_clean_face's_outermost_heavy_atom_ang": 2.2, "doubt": "Its energy was slow to settle, probably as electrons drifted into a level that the hole pulls down. So every functional's value may include some or all of that transfer, and a measured line may be split, or lie higher. The atom has a moment, so its measured line is split by the hole's spin, and this is only about the mean of those parts. In r²SCAN, HSE06 and PBEsol the moments change much with the hole, so that value may include a change of magnetic state.", "binding_energy_eV": {"r²SCAN": 459.53, "HSE06": 458.75, "PBEsol": 459.65}, "shifts": [{"from": "free TiI4's Ti bonded to 4 I", "eV": {"r²SCAN": -3.61, "HSE06": -4.32, "PBEsol": -3.17}, "initial-state_part_in_r²SCAN_eV": -1.27, "final-state_part_in_r²SCAN_eV": -2.34}], "in_r²SCAN": {"bader_charge_without_and_with_the_hole_e": [1.45, 1.16], "species'_gain_of_bader_electrons_with_the_hole": 0.79, "moment_without_and_with_the_hole_muB": [-0.93, -2.26], "correction_for_the_hole's_images_already_included_eV": 2.61}}, {"line": "I 3d5/2", "atom": "I2", "which_is": "I in TiI4, bonded to Ti, and to Si of the surface", "atoms_like_it_with_itself": 3, "bond_lengths_ang": {"Ti": [2.95], "surface Si": [2.61]}, "height_over_the_clean_face's_outermost_heavy_atom_ang": 2.0, "binding_energy_eV": {"r²SCAN": 625.15, "HSE06": 625.15, "PBEsol": 625.08}, "shifts": [{"from": "free TiI4's I bonded to Ti", "eV": {"r²SCAN": -1.0, "HSE06": -1.05, "PBEsol": -1.09}, "initial-state_part_in_r²SCAN_eV": 0.7, "final-state_part_in_r²SCAN_eV": -1.7}], "in_r²SCAN": {"bader_charge_without_and_with_the_hole_e": [-0.46, 0.04], "species'_gain_of_bader_electrons_with_the_hole": 0.32, "range_of_the_like_atoms'_initial-state_shifts_from_this_one_eV": [-0.16, 0.24], "correction_for_the_hole's_images_already_included_eV": 2.77}}, {"line": "I 3d5/2", "atom": "I3", "which_is": "I in TiI4, bonded to Ti", "atoms_like_it_with_itself": 1, "bond_lengths_ang": {"Ti": [2.63]}, "height_over_the_clean_face's_outermost_heavy_atom_ang": 4.7, "doubt": "The hole draws much of an electron from the slab, although it lies over 4 Å above the surface. That state may be weak in a spectrum, whose main line would then lie higher.", "binding_energy_eV": {"r²SCAN": 624.17, "HSE06": 624.17, "PBEsol": 624.24}, "shifts": [{"from": "free TiI4's I bonded to Ti", "eV": {"r²SCAN": -1.98, "HSE06": -2.03, "PBEsol": -1.94}, "initial-state_part_in_r²SCAN_eV": -0.5, "final-state_part_in_r²SCAN_eV": -1.48}], "in_r²SCAN": {"bader_charge_without_and_with_the_hole_e": [-0.53, 0.09], "species'_gain_of_bader_electrons_with_the_hole": 0.44, "correction_for_the_hole's_images_already_included_eV": 3.12}}, {"line": "Si 2p3/2", "atom": "Si4", "which_is": "surface Si bonded to 3 Si, and to I of the species", "atoms_like_it_with_itself": 3, "bond_lengths_ang": {"Si": [2.34, 2.38, 2.39], "species I": [2.61]}, "height_over_the_clean_face's_outermost_heavy_atom_ang": -0.4, "binding_energy_eV": {"r²SCAN": 104.92, "HSE06": 105.07, "PBEsol": 104.87}, "shifts": [{"from": "the substrate's own line", "eV": {"r²SCAN": 0.67, "HSE06": 0.78, "PBEsol": 0.53}, "initial-state_part_in_r²SCAN_eV": 0.75, "final-state_part_in_r²SCAN_eV": -0.08}], "in_r²SCAN": {"bader_charge_without_and_with_the_hole_e": [0.13, -0.98], "range_of_the_like_atoms'_initial-state_shifts_from_this_one_eV": [-0.17, 0.15], "correction_for_the_hole's_images_already_included_eV": 2.64}}, {"line": "Si 2p3/2", "atom": "Si5", "which_is": "surface Si bonded to 3 Si, and to Ti of the species", "atoms_like_it_with_itself": 1, "bond_lengths_ang": {"Si": [2.34, 2.34, 2.45], "species Ti": [2.54]}, "height_over_the_clean_face's_outermost_heavy_atom_ang": -0.4, "binding_energy_eV": {"r²SCAN": 103.89, "HSE06": 103.98, "PBEsol": 104.04}, "shifts": [{"from": "the substrate's own line", "eV": {"r²SCAN": -0.35, "HSE06": -0.32, "PBEsol": -0.3}, "initial-state_part_in_r²SCAN_eV": -0.34, "final-state_part_in_r²SCAN_eV": -0.01}], "in_r²SCAN": {"bader_charge_without_and_with_the_hole_e": [-0.18, -1.33], "correction_for_the_hole's_images_already_included_eV": 2.67}}], "agreement_of_the_functionals": {"shifts_whose_sign_they_agree_on": 5, "shifts_whose_sign_they_disagree_on": 0, "their_mean_span": "0.33 eV, or 22% of the shifts' mean size"}, "clean_face's_top_atoms'_binding_energies_in_r²SCAN_eV": ["Si bonded to 3 Si, 0.0 Å deep: 103.74", "Si bonded to 4 Si, 1.5 Å deep: 104.27", "Si bonded to 3 Si, 0.7 Å deep: 104.46"], "structure": {"about": "In Å, with z along the outward normal. The atoms with lines are numbered, and the rest of the species and the slab's nearest atoms follow.", "cell_ang": [[10.872, 0.0, 0.0], [0.0, 10.872, 0.0], [0.0, 0.0, 24.0]], "atoms": ["Ti1 0.00 0.00 0.00", "I2 2.53 1.51 -0.14", "I3 0.61 -0.50 2.51", "Si4 2.80 2.54 -2.52", "Si5 0.28 -0.27 -2.51", "I -1.39 -2.55 -0.15", "I -1.95 1.98 -0.07", "Si -0.79 -1.91 -3.77", "Si 1.94 0.77 -3.79", "Si 1.17 4.27 -2.49", "Si 4.73 3.53 -3.52", "Si -1.47 1.44 -2.59", "Si -2.62 -2.65 -2.49", "Si 3.39 4.73 -5.08", "Si 0.64 2.08 -5.21"]}, "run_times": ["the ground state of a slab in VASP, in PBEsol and then r²SCAN, with its answer to a field (77 atoms): 1,260 s on 16 vCPUs (Intel Xeon).", "the ground state of a slab in VASP, in PBEsol and then r²SCAN and then HSE06 (77 atoms): 1,157 s on 16 vCPUs (Intel Xeon).", "a core hole of a slab in VASP, in PBEsol and then r²SCAN, 5 runs (77 atoms): 508 to 765 s each on 16 vCPUs (AMD EPYC, Intel Xeon).", "a core hole of a slab in VASP, in PBEsol and then r²SCAN and then HSE06, 5 runs (77 atoms): 738 to 1,455 s each on 16 vCPUs (AMD EPYC, Intel Xeon)."]}